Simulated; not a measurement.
{"formula": "BiMg2VO6", "space_group": "Pnma", "property": "relaxed structure and ground state", "method": {"name": "r²SCANh", "program": "dft", "in_general": "The crystal is relaxed with density functional theory in a plane-wave PAW code, using r²SCANh, a hybrid of r²SCAN with a tenth of exact exchange, with spin. DFT starts from a learned potential's guess (PET-MAD or PET-OMat) where that lies near the starting structure, and from the starting structure too where the guess goes far. A few collinear magnetic orders are tried wherever a moment survives, and the relaxation keeps the starting symmetry unless such an order lowers it. All this is at 0 K, for perfectly ordered crystals, without zero-point energy, spin–orbit coupling, a Hubbard U or long-range dispersion forces. Here r²SCAN relaxes each crystal first and searches its magnetic orders. r²SCANh then relaxes it again on a coarser k-mesh, and its energy is corrected to the usual mesh by the change that r²SCAN shows between the two. That leaves an error of about 2 meV per atom in an insulator, and up to 20 in a metal. Where both functionals give a crystal no moments and a gap of over 0.15 eV, and r²SCAN shows that the coarser mesh displaces its structure, that is corrected in the same way.", "caveats": ["Spin–orbit coupling, which is left out, may narrow this gap. In our tests on 266 insulators with bismuth, pooled over methods from PBE and r²SCAN to hybrids and G₀W₀, it took 0.45 eV off the gap in the median, and up to 1.7."]}, "structure": {"cell": {"a": 12.228, "b": 5.434, "c": 7.887}, "sites": [["Bi", "4c", 0.0921, 0.25, 0.0112], ["Mg", "4c", 0.4066, 0.25, 0.1874], ["Mg", "4c", 0.4154, 0.25, 0.8019], ["V", "4c", 0.1986, 0.25, 0.4815], ["O", "4c", 0.2599, 0.25, 0.2916], ["O", "4c", 0.2927, 0.25, 0.6363], ["O", "8d", 0.0064, 0.5026, 0.8305], ["O", "8d", 0.1174, 0.5082, 0.4937]], "relaxed_in": "r²SCANh", "starting_structure": "a calculated one from the Materials Project", "before_relaxation": {"space_group": "Pnma", "cell": {"a": 12.492, "b": 5.525, "c": 8.015}, "sites": [["Bi", "4c", 0.0907, 0.25, 0.0127], ["Mg", "4c", 0.4052, 0.25, 0.1878], ["Mg", "4c", 0.4153, 0.25, 0.8012], ["V", "4c", 0.1984, 0.25, 0.4813], ["O", "4c", 0.2592, 0.25, 0.2892], ["O", "4c", 0.2935, 0.25, 0.6366], ["O", "8d", 0.0074, 0.5021, 0.8287], ["O", "8d", 0.1173, 0.5103, 0.4934]]}}, "values": {"volume_Å3_per_atom": 13.1, "density_g_per_cm3": 5.13, "band_gap_eV": 4.54, "least_direct_gap_eV": 4.54, "magnetic_order": "none"}, "notes_on_the_results": {"notes": ["Relaxed BiMg₂VO₆: space group Pnma, 40 atoms in the primitive cell, 13.10 Å³ per atom, 5.13 g/cm³", "Neighbours: Bi has 5 O (2 at 2.19, 2 at 2.24 and 1 at 3.02 Å) [2 more O at 3.22 Å]. Mg1 and Mg2 have 5 O at 1.97 to 2.05 Å [MgO₅ square pyramid]. V has 4 O (1 at 1.67, 1 at 1.68 and 2 at 1.72 Å) [VO₄ tetrahedron]. O1 has 1 V at 1.67 Å, 1 Mg at 1.97 Å and 1 Bi at 3.02 Å. O2 has 1 V at 1.68 Å and 1 Mg at 1.99 Å. O3 has 2 Mg at 2.05 Å and 2 Bi at 2.19 and 2.24 Å. O4 has 1 V at 1.72 Å and 2 Mg at 2.04 Å. The shortest Mg–Mg distance is 3.04 Å, Bi–Mg 3.28 Å, Mg–V 3.37 Å, Bi–Bi 3.53 Å and Bi–V 3.74 Å.", "Formation energy: −2.481 eV per atom, from rhombohedral Bi (space group R-3m), hcp Mg (space group P6_3/mmc), bcc V (space group Im-3m) and O₂ molecules.", "Magnetism: no moments.", "r²SCAN had relaxed the crystal to 13.20 Å³ per atom.", "Band gap (r²SCANh): 4.54 eV, direct, at a point near k = (0, 0, 0.44). The valence bands are as high at a point near k = (0.02, 0.09, 0.49), to within 0.01 eV. Spin–orbit coupling, which is left out, may narrow this gap. In our tests on 266 insulators with bismuth, pooled over methods from PBE and r²SCAN to hybrids and G₀W₀, it took 0.45 eV off the gap in the median, and up to 1.7. On this structure r²SCAN's gap is 3.79 eV, and direct. Here k is in the reciprocal axes of the conventional cell."]}, "run_times": {"this_calculation": ["The learned potential PET-OMat, first guess at the structure, which DFT may not use (40 atoms): 9 s on 4 vCPUs (AMD EPYC).", "r²SCAN single point, 3 runs (40 atoms): from 15 s (105 k-points) to 27 s (24 k-points, spin-polarised) on 16 vCPUs, summing to 67 s.", "r²SCAN single point (40 atoms, 8 k-points): 10 s on 4 vCPUs (AMD EPYC).", "r²SCAN relaxation (40 atoms, 24 k-points, 7 steps): 26 s on 16 vCPUs (Intel Xeon).", "r²SCANh relaxation (40 atoms, 8 k-points, 6 steps): 83 s on 16 vCPUs (AMD EPYC).", "r²SCAN single point with band energies, 4 runs (40 atoms, 24 k-points): from 9 s (bands at 6 k-points) to 33 s (bands at 59 k-points) on 16 vCPUs, summing to 66 s.", "r²SCANh single point with band energies (40 atoms, 18 k-points, bands at 2 k-points): 46 s on 16 vCPUs (AMD EPYC).", "Together these used 78 vCPU-minutes."]}}